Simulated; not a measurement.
{"formula": "PbN2I2", "space_group": "C2/m", "property": "refractive index and optical absorption", "method": {"name": "r²SCAN+rVV10 by independent particles, moved to HSE06's gap, without excitons, local fields, phonons or spin–orbit coupling", "program": "dft", "known_error": "In our tests on 54 crystals with direct gaps over 1.2 eV, it missed the refractive index measured below the gap by 3% on average, while Abbe numbers were about a quarter too high, and absorption near the edge was often only half the measured."}, "notes": ["Local fields would lower the index and the absorption most for light polarised perpendicular to its layers. In our tests on four layered semiconductors, that index less the one within the layers was 0.2 to 0.6 too high, so a large birefringence may be half the real one, and a small one many times too small or of the wrong sign. If p, d or f levels of Pb and I form a band edge, spin–orbit coupling mixes them, which can brighten a weak or forbidden transition, though not one that parity forbids, and can shrink the spread between polarisations.", "The onsets share the error of HSE06's gap. In our tests on ten halides of Tl or Pb, HSE06 without spin–orbit coupling missed the measured gap by 0.3 eV on average, either way.", "In our tests on five halides of Tl or Pb, HSE06's gap with the coupling was 0.4 to 1.0 eV narrower than the measured one.", "Coordinates of k are in the reciprocal axes of the conventional cell.", "The remaining notes are on the crystal's structure and ground state.", "Without spin–orbit coupling, the gap in r²SCAN+rVV10 of a halide of Tl or Pb is typically about 10% too narrow.", "With spin–orbit coupling a gap in r²SCAN+rVV10 is usually too narrow, so it needn't be nearer the real one than the gap without."], "caution": "Some of these results are doubtful; see the notes after them.", "structure": {"cell": {"a": 7.828, "b": 4.553, "c": 9.956, "beta": 91.01}, "sites": [["Pb", "2a", 0, 0, 0], ["N", "4i", 0.069, 0, 0.51], ["I", "4i", 0.3386, 0, 0.1905]], "relaxed_in": "r²SCAN+rVV10", "starting_structure": "a calculated one from the Alexandria database"}, "values": {"refractive_index_at_long_wavelengths": 2.16, "electronic_permittivity": 4.65, "refractive_index_at_589_nm": 2.3, "refractive_index_at_589_nm_by_polarisation": {"along c": 2.22, "along b": 2.32, "perpendicular to the bc plane": 2.35}, "birefringence_at_long_wavelengths": 0.103, "birefringence_at_589_nm": 0.129, "abbe_number": 11, "onset_of_direct_absorption_at_1_per_μm_eV": 3.59, "onset_above_band_gap_eV": 0.29, "onset_of_direct_absorption_at_10_per_μm_eV": 3.94, "direct_absorption_at_589_nm_per_μm": 0, "efficiency_of_an_ideal_solar_cell_0.5_μm_thick_by_direct_absorption_percent": 0.8}, "ground_state": {"method": "r²SCAN+rVV10", "program": "dft", "energy_above_hull_meV_per_atom": 16, "magnetic_order": "none"}, "notes_on_the_results": {"notes": ["Every transition is moved up by 0.37 eV, which makes the least direct gap 3.59 eV, as in HSE06. The band gap in HSE06 is 3.31 eV, and without phonons nothing is absorbed between the two.", "The transition across r²SCAN+rVV10's least direct gap, at a point near k = (0.08, 0, 0.39), is weak: its Kane energy 2|p|²/m is 0.43 eV, as a mean over polarisations. The first transition at that point whose mean Kane energy is 1 eV or more lies 0.43 eV higher.", "Some polarisation reaches 1 per μm at 3.59 eV, and at 3.73 eV all of them do, a spread of 0.14 eV. The first polarisation lies along c and the last along b, 90° apart.", "Up to 11 eV, the mean ε₂, smoothed by 0.1 eV, has 5 peaks, of which the lowest in energy and the most prominent are 12 at 4.8 eV, 13 at 5.4 eV, 3.6 at 8.5 eV and 4.1 at 10.8 eV.", "Spin–orbit coupling, which is left out, narrows the least direct gap by 0.95 eV, and may move the onsets by as much. The Abbe number would be lower, with the edge so near to blue light. A solar cell's efficiency could be far from this one.", "The remaining notes are on the crystal's structure and ground state.", "The crystal's relaxation moved far from the starting structure."]}, "run_times": {"this_property": ["HSE06 single point with band energies (5 atoms, 50 k-points, bands at 4 k-points): 8 s on 16 vCPUs (Intel Xeon).", "r²SCAN+rVV10 single point with independent-particle optics (5 atoms, 108 k-points, 60 bands, k·p interpolation between the k-points): 56 s on 4 vCPUs (Intel Xeon).", "r²SCAN+rVV10 single point with independent-particle optics (5 atoms, 108 k-points, 1 k-point for the optics, 13 empty bands): 29 s on 4 vCPUs (Intel Xeon).", "Together these used 7.8 vCPU-minutes."]}}